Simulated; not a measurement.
{"material": "Al(111) on IrO₂(101) (rutile structure)", "family": "metal films on ceramics with which they would react", "design": {"metal": "Al(111)", "substrate": "IrO2(101)"}, "interface": "Al(111) on IrO₂(101) (rutile structure)", "metal_structure": "fcc", "model": "A clean film on a clean face, at 0 K. It is strained to a common cell with at least six of its atoms to a layer, and never to a smaller one or a multiple of that, even where the two lattices match, so it usually meets the face at many different sites. The work of adhesion is the work to part them, or twice the metal's surface energy if that is less. The contact angle follows from it by the Young–Dupré equation.", "method": "r²SCAN+rVV10 with PAW at 450 eV, in the DFT code. The learned potential PET-MAD searched for the face's reconstruction and the film's placing, and DFT relaxed the lowest that it found, with the ceramic's lower half held and the film's outer layers rigid. There is no dipole correction. Each material's crystal and surface energy, and an insulator's band edges, were calculated once beforehand, and aren't among this design's timed runs.", "check_against_measurements": {"summary": "This method failed its check. On 45 pairs that would react, changes in the work of adhesion were 1.3 J/m² from those of liquid drops, mostly read at second hand, where 0.45 was allowed and predicting none gives 0.94. Under half of the large changes had the right sign. The drops' works were divided by 0.78, for temperature. A real drop lies on the products of its reaction, while this film lies on the unreacted crystal. The angle was not scored, and the height and any barrier are unchecked.", "properties": {}}, "known_limit": "There is no Hubbard U, and no spin unless the metal is a magnet, so the oxide's metal ions at the cut face may be poorly described.", "caution": "Some of these results are doubtful; see the notes after them.", "work_of_adhesion_J_per_m2": 2.06, "work_to_part_J_per_m2": 4.11, "work_to_part_before_sides_relax_J_per_m2": 6.52, "work_to_part_by_PET_MAD_J_per_m2": 3.83, "given_back_as_sides_relax_J_per_m2": {"film": 0.71, "ceramic": 1.7}, "contact_angle_degrees": 0, "metal_surface_energy_J_per_m2": 1.03, "ceramic_surface_energy_mean_of_both_faces_J_per_m2": 2.29, "first_layer_above_highest_ceramic_atom_angstrom": 0.91, "first_layer_to_nearest_ceramic_atom": {"Al–O": {"least_angstrom": 1.77, "mean_angstrom": 1.93, "film_atoms": 14, "film_atoms_near_the_least": 12, "near_means_within_angstrom": 0.35}, "Al–Ir": {"least_angstrom": 2.37, "mean_angstrom": 2.55, "film_atoms": 14, "film_atoms_near_the_least": 12, "near_means_within_angstrom": 0.35}}, "in_the_top_angstrom_of_a_cell_of_the_bare_face": "2 O and 2 Ir", "area_angstrom2": 98.0, "film_principal_strains": [0.0643, -0.0458], "angle_as_laid_between_film_shortest_in_plane_bond_and_face_shortest_repeat_degrees": 24.7, "k_mesh": [5, 2, 1], "crystals": ["IrO₂ is indexed in P42/mnm, with a = 4.473 Å, c = 3.159 Å, as DFT relaxed it. It started from the Crystallography Open Database's entry 2101854, which PET-MAD relaxed first."], "structure_relaxed_by_PET_MAD": {"cell_angstrom": [[-5.476, 0.0, 0.0], [0.0, -17.893, 0.0], [0.0, 0.0, 28.844]], "elements": ["O", "O", "O", "O", "O", "O", "O", "O", "Ir", "Ir", "Ir", "Ir", "Ir", "Ir", "Ir", "Ir", "O", "O", "O", "O", "O", "O", "O", "O", "O", "O", "O", "O", "O", "O", "O", "O", "Ir", "Ir", "Ir", "Ir", "Ir", "Ir", "Ir", "Ir", "O", "O", "O", "O", "O", "O", "O", "O", "O", "O", "O", "O", "O", "O", "O", "O", "Ir", "Ir", "Ir", "Ir", "Ir", "Ir", "Ir", "Ir", "O", "O", "O", "O", "O", "O", "O", "O", "O", "O", "O", "O", "O", "O", "O", "O", "Ir", "Ir", "Ir", "Ir", "Ir", "Ir", "Ir", "Ir", "O", "O", "O", "O", "O", "O", "O", "O", "Al", "Al", "Al", "Al", "Al", "Al", "Al", "Al", "Al", "Al", "Al", "Al", "Al", "Al", "Al", "Al", "Al", "Al", "Al", "Al", "Al", "Al", "Al", "Al", "Al", "Al", "Al", "Al", "Al", "Al", "Al", "Al", "Al", "Al", "Al", "Al", "Al", "Al", "Al", "Al", "Al", "Al", "Al", "Al", "Al", "Al", "Al", "Al", "Al", "Al", "Al", "Al", "Al", "Al", "Al", "Al"], "positions_angstrom": [[-4.79, -10.304, 5.5], [-4.79, -5.831, 5.5], [-4.79, -1.358, 5.5], [-4.79, -14.777, 5.5], [-2.052, -9.825, 5.5], [-2.052, -5.352, 5.5], [-2.052, -0.879, 5.5], [-2.052, -14.298, 5.5], [-3.577, -13.524, 6.265], [-3.577, -9.051, 6.265], [-3.577, -4.578, 6.265], [-3.577, -0.105, 6.265], [-0.839, -11.079, 6.265], [-0.839, -6.605, 6.265], [-0.839, -2.132, 6.265], [-0.839, -15.552, 6.265], [-2.476, -12.059, 7.021], [-2.476, -7.586, 7.021], [-2.476, -3.113, 7.021], [-2.476, -16.532, 7.021], [-5.214, -12.544, 7.021], [-5.214, -8.07, 7.021], [-5.214, -3.597, 7.021], [-5.214, -17.017, 7.021], [-1.123, -10.335, 8.056], [-1.123, -5.862, 8.056], [-1.123, -1.388, 8.056], [-1.123, -14.808, 8.056], [-3.861, -9.795, 8.056], [-3.861, -5.322, 8.056], [-3.861, -0.848, 8.056], [-3.861, -14.268, 8.056], [-5.468, -13.399, 8.81], [-5.468, -8.925, 8.81], [-5.468, -4.452, 8.81], [-5.468, -17.872, 8.81], [-2.73, -11.204, 8.81], [-2.73, -6.731, 8.81], [-2.73, -2.258, 8.81], [-2.73, -15.677, 8.81], [-4.339, -12.038, 9.618], [-4.339, -7.565, 9.618], [-4.339, -3.092, 9.618], [-4.339, -16.512, 9.618], [-1.601, -12.564, 9.618], [-1.601, -8.091, 9.618], [-1.601, -3.618, 9.618], [-1.601, -17.037, 9.618], [-2.956, -10.286, 10.592], [-2.979, -5.834, 10.577], [-2.95, -1.387, 10.625], [-2.926, -14.785, 10.633], [-0.221, -9.808, 10.599], [-0.233, -5.381, 10.57], [-0.204, -0.892, 10.616], [-0.192, -14.27, 10.629], [-1.793, -13.364, 11.417], [-1.814, -8.908, 11.397], [-1.808, -4.506, 11.384], [-1.799, -0.008, 11.412], [-4.539, -11.153, 11.414], [-4.56, -6.73, 11.391], [-4.541, -2.29, 11.423], [-4.524, -15.673, 11.425], [-0.635, -12.027, 12.212], [-0.62, -7.641, 12.202], [-0.625, -3.225, 12.192], [-0.636, -16.57, 12.187], [-3.4, -12.502, 12.182], [-3.374, -8.006, 12.192], [-3.362, -3.606, 12.193], [-3.398, -17.05, 12.199], [-4.743, -10.203, 13.209], [-4.838, -5.791, 13.124], [-4.78, -1.53, 13.275], [-4.734, -14.822, 13.254], [-2.037, -9.756, 13.171], [-2.056, -5.495, 13.126], [-1.928, -0.886, 13.332], [-1.922, -14.089, 13.345], [-3.694, -13.42, 14.146], [-3.523, -9.026, 14.205], [-3.568, -4.696, 14.08], [-3.681, -18.078, 14.156], [-0.847, -10.924, 14.119], [-0.81, -6.588, 14.177], [-0.807, -2.455, 14.193], [-0.841, -15.626, 14.123], [-2.418, -11.988, 15.003], [-2.232, -7.73, 15.228], [-2.247, -3.608, 15.137], [-2.395, -16.673, 14.982], [-5.348, -12.504, 15.056], [-4.991, -7.89, 15.247], [-5.047, -3.74, 15.127], [-5.318, -17.16, 15.036], [-2.853, -10.616, 16.116], [-5.347, -11.245, 16.491], [-3.726, -13.548, 16.645], [-2.34, -15.694, 16.505], [-6.848, -13.512, 15.061], [-5.154, -15.785, 16.406], [-3.739, -18.259, 16.671], [-2.282, -20.363, 16.517], [-6.807, -18.205, 15.012], [-5.107, -20.435, 16.5], [-2.178, -23.27, 15.958], [-3.608, -7.819, 16.569], [-4.99, -23.323, 15.992], [-6.38, -8.926, 15.743], [-2.027, -9.068, 18.517], [-4.801, -9.074, 18.68], [-3.569, -11.562, 18.645], [-2.274, -14.066, 18.81], [-6.343, -11.589, 18.83], [-5.087, -14.105, 18.803], [-3.771, -16.579, 18.764], [-2.474, -19.101, 18.88], [-6.505, -16.607, 18.696], [-5.265, -19.072, 18.816], [-3.876, -21.68, 18.66], [-2.563, -24.146, 18.631], [-6.596, -21.687, 18.587], [-5.32, -24.229, 18.608], [-1.68, -7.304, 21.04], [-4.418, -7.304, 21.04], [-3.245, -9.86, 21.04], [-2.071, -12.416, 21.04], [-5.983, -9.86, 21.04], [-4.809, -12.416, 21.04], [-3.636, -14.972, 21.04], [-2.462, -17.528, 21.04], [-6.374, -14.972, 21.04], [-5.201, -17.528, 21.04], [-4.027, -20.084, 21.04], [-2.854, -22.64, 21.04], [-6.765, -20.084, 21.04], [-5.592, -22.64, 21.04], [-1.941, -10.712, 23.344], [-4.679, -10.712, 23.344], [-3.506, -13.268, 23.344], [-2.332, -15.824, 23.344], [-6.244, -13.268, 23.344], [-5.07, -15.824, 23.344], [-3.897, -18.38, 23.344], [-2.723, -20.936, 23.344], [-6.635, -18.38, 23.344], [-5.461, -20.936, 23.344], [-4.288, -23.493, 23.344], [-3.114, -8.156, 23.344], [-7.026, -23.493, 23.344], [-5.852, -8.156, 23.344]]}, "structure_relaxed_by_DFT": {"cell_angstrom": [[-5.476, 0.0, 0.0], [0.0, -17.893, 0.0], [0.0, 0.0, 28.844]], "elements": ["O", "O", "O", "O", "O", "O", "O", "O", "Ir", "Ir", "Ir", "Ir", "Ir", "Ir", "Ir", "Ir", "O", "O", "O", "O", "O", "O", "O", "O", "O", "O", "O", "O", "O", "O", "O", "O", "Ir", "Ir", "Ir", "Ir", "Ir", "Ir", "Ir", "Ir", "O", "O", "O", "O", "O", "O", "O", "O", "O", "O", "O", "O", "O", "O", "O", "O", "Ir", "Ir", "Ir", "Ir", "Ir", "Ir", "Ir", "Ir", "O", "O", "O", "O", "O", "O", "O", "O", "O", "O", "O", "O", "O", "O", "O", "O", "Ir", "Ir", "Ir", "Ir", "Ir", "Ir", "Ir", "Ir", "O", "O", "O", "O", "O", "O", "O", "O", "Al", "Al", "Al", "Al", "Al", "Al", "Al", "Al", "Al", "Al", "Al", "Al", "Al", "Al", "Al", "Al", "Al", "Al", "Al", "Al", "Al", "Al", "Al", "Al", "Al", "Al", "Al", "Al", "Al", "Al", "Al", "Al", "Al", "Al", "Al", "Al", "Al", "Al", "Al", "Al", "Al", "Al", "Al", "Al", "Al", "Al", "Al", "Al", "Al", "Al", "Al", "Al", "Al", "Al", "Al", "Al"], "positions_angstrom": [[-4.79, -10.304, 5.5], [-4.79, -5.831, 5.5], [-4.79, -1.358, 5.5], [-4.79, -14.777, 5.5], [-2.052, -9.825, 5.5], [-2.052, -5.352, 5.5], [-2.052, -0.879, 5.5], [-2.052, -14.298, 5.5], [-3.577, -13.524, 6.265], [-3.577, -9.051, 6.265], [-3.577, -4.578, 6.265], [-3.577, -0.105, 6.265], [-0.839, -11.079, 6.265], [-0.839, -6.605, 6.265], [-0.839, -2.132, 6.265], [-0.839, -15.552, 6.265], [-2.476, -12.059, 7.021], [-2.476, -7.586, 7.021], [-2.476, -3.113, 7.021], [-2.476, -16.532, 7.021], [-5.214, -12.544, 7.021], [-5.214, -8.07, 7.021], [-5.214, -3.597, 7.021], [-5.214, -17.017, 7.021], [-1.123, -10.335, 8.056], [-1.123, -5.862, 8.056], [-1.123, -1.388, 8.056], [-1.123, -14.808, 8.056], [-3.861, -9.795, 8.056], [-3.861, -5.322, 8.056], [-3.861, -0.848, 8.056], [-3.861, -14.268, 8.056], [-5.468, -13.399, 8.81], [-5.468, -8.925, 8.81], [-5.468, -4.452, 8.81], [-5.468, -17.872, 8.81], [-2.73, -11.204, 8.81], [-2.73, -6.731, 8.81], [-2.73, -2.258, 8.81], [-2.73, -15.677, 8.81], [-4.339, -12.038, 9.618], [-4.339, -7.565, 9.618], [-4.339, -3.092, 9.618], [-4.339, -16.512, 9.618], [-1.601, -12.564, 9.618], [-1.601, -8.091, 9.618], [-1.601, -3.618, 9.618], [-1.601, -17.037, 9.618], [-2.947, -10.293, 10.578], [-2.983, -5.841, 10.57], [-2.946, -1.392, 10.615], [-2.915, -14.79, 10.618], [-0.217, -9.807, 10.589], [-0.237, -5.383, 10.564], [-0.204, -0.883, 10.609], [-0.184, -14.261, 10.621], [-1.781, -13.361, 11.412], [-1.808, -8.915, 11.386], [-1.812, -4.511, 11.377], [-1.798, -0.008, 11.407], [-4.53, -11.156, 11.402], [-4.564, -6.738, 11.387], [-4.543, -2.284, 11.413], [-4.517, -15.666, 11.41], [-0.614, -12.04, 12.231], [-0.627, -7.648, 12.214], [-0.63, -3.223, 12.195], [-0.627, -16.565, 12.196], [-3.392, -12.502, 12.164], [-3.383, -8.03, 12.187], [-3.368, -3.607, 12.189], [-3.396, -17.037, 12.186], [-4.716, -10.22, 13.163], [-4.838, -5.801, 13.088], [-4.786, -1.507, 13.235], [-4.696, -14.828, 13.226], [-2.021, -9.799, 13.123], [-2.072, -5.529, 13.077], [-1.916, -0.854, 13.32], [-1.876, -14.063, 13.334], [-3.651, -13.432, 14.111], [-3.501, -9.032, 14.142], [-3.574, -4.696, 14.026], [-3.674, -18.07, 14.108], [-0.811, -10.948, 14.099], [-0.809, -6.592, 14.139], [-0.825, -2.44, 14.133], [-0.827, -15.629, 14.069], [-2.363, -12.016, 15.027], [-2.216, -7.728, 15.187], [-2.275, -3.583, 15.061], [-2.387, -16.666, 14.938], [-5.317, -12.546, 15.064], [-4.981, -7.929, 15.198], [-5.048, -3.743, 15.059], [-5.324, -17.194, 14.998], [-2.865, -10.597, 16.051], [-5.316, -11.207, 16.442], [-3.74, -13.526, 16.562], [-2.37, -15.707, 16.46], [-6.822, -13.545, 15.087], [-5.163, -15.789, 16.351], [-3.797, -18.295, 16.599], [-2.326, -20.384, 16.454], [-6.829, -18.209, 15.035], [-5.141, -20.475, 16.437], [-2.164, -23.232, 15.93], [-3.601, -7.846, 16.46], [-5.0, -23.283, 15.968], [-6.388, -8.942, 15.688], [-1.944, -9.093, 18.376], [-4.715, -9.143, 18.581], [-3.514, -11.616, 18.566], [-2.246, -14.109, 18.681], [-6.289, -11.629, 18.755], [-5.051, -14.144, 18.704], [-3.769, -16.626, 18.68], [-2.51, -19.171, 18.77], [-6.5, -16.678, 18.58], [-5.293, -19.158, 18.724], [-3.983, -21.754, 18.567], [-2.805, -24.246, 18.568], [-6.706, -21.8, 18.454], [-5.556, -24.363, 18.527], [-1.66, -7.333, 20.927], [-4.398, -7.333, 20.927], [-3.225, -9.889, 20.927], [-2.052, -12.445, 20.927], [-5.963, -9.889, 20.927], [-4.79, -12.445, 20.927], [-3.616, -15.002, 20.927], [-2.443, -17.558, 20.927], [-6.354, -15.002, 20.927], [-5.181, -17.558, 20.927], [-4.007, -20.114, 20.927], [-2.834, -22.67, 20.927], [-6.745, -20.114, 20.927], [-5.572, -22.67, 20.927], [-1.921, -10.741, 23.23], [-4.659, -10.741, 23.23], [-3.486, -13.297, 23.23], [-2.312, -15.854, 23.23], [-6.224, -13.297, 23.23], [-5.05, -15.854, 23.23], [-3.877, -18.41, 23.23], [-2.703, -20.966, 23.23], [-6.615, -18.41, 23.23], [-5.442, -20.966, 23.23], [-4.268, -23.522, 23.23], [-3.095, -8.185, 23.23], [-7.006, -23.522, 23.23], [-5.833, -8.185, 23.23]]}, "work_of_adhesion_is_capped": "The calculated work to part is larger than the metal's own work of cohesion, so the work of adhesion is the latter. The work to part is the interface's, and a margin of under about 0.1 J/m² doesn't settle which would break first.", "notes_on_the_results": {"warnings": ["The first layer's atoms have moved sideways against one another by 1.0 Å in rms, so that layer has turned or rearranged under the rest of the film, and the results are for that structure. In PET-MAD this placing takes 3.83 J/m² to part, against a median of 3.79 for all 16.", "The first layer has been pulled out of shape. For 2 of its 14 Al, the nearest atom of the film's other layers is 3.75 to 3.88 Å away, against 2.78 Å as it was laid. Parting the film just behind that layer wasn't calculated.", "The ceramic's top, from which the height is taken, is at its highest O, and 0.48 Å above the bare face's. Of the atoms in its outer 1 Å, 8 of 8 O have risen by 0.22 to 0.48 Å and 7 of 8 Ir have risen by 0.12 to 0.19 Å. The rest have kept their heights within 0.1 Å.", "In every placing that PET-MAD tried, some atom left its layer, so this interface is not abrupt.", "By PET-MAD's energies of known phases, these two would react, by 1.92 eV an atom. This is their contact before any new phase has grown."]}, "run_times": ["search of a film's placings with PET-MAD (152 atoms): 256 s on 16 vCPUs (AMD EPYC).", "r²SCAN+rVV10 relaxation of a slab, 6 runs (56 to 152 atoms): 79 to 2,308 s each on 16 vCPUs (Intel Xeon)."]}